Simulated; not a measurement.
{"formula": "Ni2RhSn", "space_group": "C2/m", "property": "relaxed structure and formation energy", "method": {"name": "r²SCAN", "program": "dft", "known_error": "On magnetic metals in our tests, it missed measured formation enthalpies by 0.08 eV per atom and volumes by 2% on average. Its competing phases and elements may have used any of our builds. Put on one zero, their energies agreed within 0.13 meV per atom in nine of ten, but about one magnetic run in fifty ended in another state."}, "notes": ["A learned potential took the relaxation's first steps, and DFT finished it. No distortion of lower symmetry was looked for, except any that an order of spins or orbitals brings, so the crystal may be unstable against one.", "The values with spin–orbit coupling rest on a further run, with no atom moved and the spins started along c. All the others leave it out.", "The hull is built from a list of measured and predicted phases of these elements, in the same method. Most of those were relaxed by a learned potential and then loosely by DFT, which in a few left the potential's cell as it was.", "In our tests the cohesive energies of 22 transition metals missed by 0.4 eV per atom on average, and a compound carries its elements' errors in proportion.", "The states at the Fermi level are averaged over about 0.1 eV.", "A label such as Ni1 counts that element's sites, in the structure's order.", "The formation energy is relative to ferromagnetic fcc Ni, fcc Rh and grey Sn.", "Our list of phases has no other structure of this formula, so none was compared.", "r²SCAN puts grey tin, the reference for Sn, about 0.1 eV per atom too far below white tin, the metal (against the real difference in Mehl et al., arXiv:2010.07168). So a metal's formation energy can be about 0.1 eV too high for each Sn atom, as our fit to measured intermetallics also finds, with a wide scatter. That changes its energy above the hull only where elemental Sn is a competing phase.", "r²SCAN can give a metal moments that are too large, or that the real one lacks, and can choose the wrong order."], "structure": {"cell": {"a": 8.104, "b": 3.912, "c": 7.805, "beta": 118.68}, "sites": [["Ni", "2a", 0, 0, 0], ["Ni", "2c", 0, 0, 0.5], ["Ni", "4i", 0.2454, 0, 0.3778], ["Rh", "4i", 0.2543, 0, 0.8719], ["Sn", "4i", 0.4983, 0, 0.7368]], "relaxed_in": "r²SCAN", "before_relaxation": {"source": "a calculated one from the Alexandria database", "space_group": "C2/m", "cell": {"a": 8.232, "b": 3.937, "c": 7.86, "beta": 118.53}, "sites": [["Ni", "2a", 0, 0, 0], ["Ni", "2c", 0, 0, 0.5], ["Ni", "4i", 0.2463, 0, 0.3775], ["Rh", "4i", 0.2537, 0, 0.8717], ["Sn", "4i", 0.4978, 0, 0.738]]}}, "values": {"formation_energy_eV_per_atom": -0.187, "energy_above_hull_meV_per_atom": 57, "cohesive_energy_eV_per_atom": 4.69, "band_gap_eV": 0.0, "states_at_fermi_level_per_eV_per_atom": 0.75, "unenhanced_sommerfeld_coefficient_mJ_per_K2_per_mol_of_atoms": 1.77, "density_g_per_cm3": 10.37, "volume_Å3_per_atom": 13.57, "magnetic_order": "ferromagnetic", "kind_of_order_is_decided_in_this_method": true, "net_moment_μB_per_formula_unit": 0.91, "formation_energy_with_spin_orbit_eV_per_atom": -0.185, "band_gap_with_spin_orbit_eV": 0.0, "states_at_fermi_level_with_spin_orbit_per_eV_per_atom": 0.76, "dimensions_of_bonding": 3, "is_polar": false, "nearest_neighbours_Å": {"Ni–Sn": 2.56, "Ni–Ni": 2.59, "Ni–Rh": 2.62}, "neighbours": {"Ni1": "6 Rh (4 at 2.62 and 2 at 2.69 Å), 2 Ni at 2.65 Å and 4 Sn at 2.83 Å [cuboctahedron]", "Ni2": "6 Ni (2 at 2.59 and 4 at 2.67 Å), 2 Rh at 2.63 Å and 4 Sn at 2.70 Å [cuboctahedron]", "Ni3": "4 Sn (1 at 2.56, 2 at 2.61 and 1 at 2.63 Å), 6 Ni at 2.59 to 2.71 Å and 2 Rh at 2.76 Å [cuboctahedron]", "Rh": "6 Ni at 2.62 to 2.76 Å, 4 Sn (1 at 2.65, 2 at 2.67 and 1 at 2.73 Å) and 2 Rh at 2.82 Å [cuboctahedron]", "Sn": "8 Ni at 2.56 to 2.83 Å and 4 Rh (1 at 2.65, 2 at 2.67 and 1 at 2.73 Å) [cuboctahedron]"}, "shortest_distances_of_other_pairs_Å": {"Sn–Sn": 3.71}, "lowest_mixture_of_other_formulas": [{"formula": "RhSn", "space_group": "Pnma", "share_of_atoms": 0.5, "formation_energy_eV_per_atom": -0.488, "structure_is_by_analogy": true}, {"formula": "Ni", "share_of_atoms": 0.5}], "energy_above_that_mixture_meV_per_atom": 57}, "notes_on_the_results": {"notes": ["The RhSn in the mixture lies 27 meV per atom below a measured form, which is in space group P2_13 (COD 1538742).", "The relaxed crystal is itself among the listed phases, one from Alexandria."]}, "run_times": {"relaxation_and_ground_state": ["The learned potential PET-OMat, first guess at the structure, which DFT may not use (8 atoms): 12 s on 4 vCPUs (AMD EPYC).", "r²SCAN single point, 2 runs (8 atoms): 22 s (450 k-points, light settings) and 23 s (98 k-points, spin-polarised) on 4 vCPUs (Intel Xeon).", "r²SCAN single point, 16 runs (spin-polarised): from 10 s (8 atoms, 450 k-points, light settings) to 98 s (16 atoms, 490 k-points) on 16 vCPUs, summing to 9.6 min.", "r²SCAN relaxation, 3 runs (spin-polarised): from 29 s (8 atoms, 400 k-points, 5 steps) to 76 s (16 atoms, 490 k-points, 4 steps) on 16 vCPUs, summing to 2.6 min.", "r²SCAN single point with band energies (8 atoms, 980 k-points, bands at 548 k-points, spin-polarised): 44 s on 16 vCPUs (Intel Xeon).", "r²SCAN single point with density of states (8 atoms, 192 k-points, 1,536-point k-mesh for the density of states, spin-polarised): 32 s on 16 vCPUs (Intel Xeon).", "r²SCAN+SOC single point with density of states (8 atoms, 192 k-points, 1,536-point k-mesh for the density of states): 37 s on 16 vCPUs (AMD EPYC).", "Together these used 3.8 vCPU-hours."]}}